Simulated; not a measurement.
{"formula": "V6WCr5", "space_group": "Cmmm", "property": "electric field gradients and quadrupole couplings", "method": {"name": "r²SCAN", "program": "dft", "known_error": "In our tests on 74 crystals, none a known magnet or with a U, 83 quadrupole couplings lay typically 10% from the measured ones, but small ones can be far off, and in four salts with nearly degenerate d orbitals Fe's Mössbauer splittings were mostly 1.6 to 3 times too large."}, "notes": ["The gradients are for atoms at rest. Vzz is the tensor's principal value of largest size. A coupling is the size of eQVzz/h, for the isotope's tabulated quadrupole moment Q (Stone, IAEA, INDC(NDS)-0833, 2021). A site's number counts its element's sites in the structure's order.", "Spin–orbit coupling is left out, which can move the gradients at and beside W. In our tests it moved some heavy elements' by next to nothing, and Bi's in Bi₂Se₃ by over half.", "We haven't compared a gradient at W with measurement, so the known error doesn't cover it.", "The gradients are those of the magnetic state, whose order, uneven filling of the orbitals or slight distortion can give a site a gradient or an asymmetry that the structure's symmetry forbids. Where it makes a site's atoms differ, the largest is given. An NQR line leaves out the hyperfine field of that order, which would split it.", "The remaining notes are on the crystal's structure and ground state.", "r²SCAN puts the magnetic metals Cr, Fe and Co too low in energy beside many of their compounds, so one that has been made can seem unstable, most of all where that element is among its competing phases.", "r²SCAN can give a metal moments that are too large, or that the real one lacks, and can choose the wrong order."], "caution": "Some of these results are doubtful; see the notes after them.", "structure": {"cell": {"a": 4.184, "b": 12.579, "c": 5.92}, "sites": [["V", "4k", 0, 0, 0.2566], ["V", "8n", 0, 0.331, 0.2537], ["W", "2b", 0.5, 0, 0], ["Cr", "2c", 0.5, 0, 0.5], ["Cr", "4i", 0, 0.169, 0], ["Cr", "4j", 0, 0.1674, 0.5]], "relaxed_in": "r²SCAN", "starting_structure": "a calculated one from the Alexandria database"}, "values": {"sites": {"V1": {"Vzz_1e21_V_per_m2": -0.85, "asymmetry": 0.43, "Vzz_axis": "along a", "isotope": "51V", "quadrupole_coupling_size_MHz": 1.07, "highest_NQR_line_MHz": 0.224}, "V2": {"Vzz_1e21_V_per_m2": -0.39, "asymmetry": 0.92, "Vzz_axis": "at 12° to its shortest bond (to Cr)", "isotope": "51V", "quadrupole_coupling_size_MHz": 0.484, "highest_NQR_line_MHz": 0.094}, "W": {"Vzz_1e21_V_per_m2": 3.45, "asymmetry": 0.06}, "Cr1": {"Vzz_1e21_V_per_m2": -0.54, "asymmetry": 0.52, "isotope": "53Cr", "quadrupole_coupling_size_MHz": 1.97, "highest_NQR_line_MHz": 1.03}, "Cr2": {"Vzz_1e21_V_per_m2": -0.22, "asymmetry": 0.03, "isotope": "53Cr", "quadrupole_coupling_size_MHz": 0.809, "highest_NQR_line_MHz": 0.405}, "Cr3": {"Vzz_1e21_V_per_m2": -0.25, "asymmetry": 0.68, "isotope": "53Cr", "quadrupole_coupling_size_MHz": 0.904, "highest_NQR_line_MHz": 0.486}}}, "ground_state": {"method": "r²SCAN", "program": "dft", "energy_above_hull_meV_per_atom": 59, "magnetic_order": "ferrimagnetic"}, "notes_on_the_results": {"notes": ["At V1, a coarser mesh of k-points changes the gradient by 8%.", "At V2, a coarser mesh of k-points changes the gradient by 13%.", "By Löwdin's projections, V1's d orbitals hold 3.94 electrons, and dxy + dx²−y² − (dxz + dyz)/2 − dz² is −0.06, with z along the axis of Vzz; V2's d orbitals hold 3.93 electrons, and dxy + dx²−y² − (dxz + dyz)/2 − dz² is −0.03, with z along the axis of Vzz. These counts move charge from anions to cations, so they compare only between sites with like neighbours, and to about 0.03 electron. A positive imbalance makes Vzz more positive, but uneven p orbitals, which aren't counted, often outweigh it.", "At W, Cr1, Cr2 and Cr3, a coarser mesh of k-points may change the gradient by up to a quarter, or by 0.04 × 10²¹ V/m² where it is small.", "Where the asymmetry is near 1, Vzz's sign and axis say little."]}, "run_times": {"this_property": ["r²SCAN single point with electric field gradients, 2 runs (12 atoms, spin-polarised): 54 s (560 k-points) and 1.8 min (1,200 k-points) on 16 vCPUs (AMD EPYC).", "r²SCAN single point (12 atoms, 560 k-points, spin-polarised): 67 s on 16 vCPUs (AMD EPYC).", "Together these used 61 vCPU-minutes."]}}